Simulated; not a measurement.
{"formula": "CsAg2TcCl8", "space_group": "P-1", "property": "electric field gradients and quadrupole couplings", "method": {"name": "r²SCAN+rVV10", "program": "dft", "known_error": "In our tests on 74 crystals, none a known magnet or with a U, 83 quadrupole couplings lay typically 10% from the measured ones, but small ones can be far off, and in four salts with nearly degenerate d orbitals Fe's Mössbauer splittings were mostly 1.6 to 3 times too large."}, "notes": ["The gradients are for atoms at rest. Vzz is the tensor's principal value of largest size. A coupling is the size of eQVzz/h, for the isotope's tabulated quadrupole moment Q (Stone, IAEA, INDC(NDS)-0833, 2021). A site's number counts its element's sites in the structure's order.", "The gradients are those of the magnetic state, whose order, uneven filling of the orbitals or slight distortion can give a site a gradient or an asymmetry that the structure's symmetry forbids. Where it makes a site's atoms differ, the largest is given. An NQR line leaves out the hyperfine field of that order, which would split it.", "The remaining notes are on the crystal's structure and ground state.", "Without a U, the gap in r²SCAN+rVV10 of a compound with moments on an open d shell can be several times too narrow.", "r²SCAN+rVV10 can choose the wrong magnetic order, or give one to a crystal that really has none."], "caution": "Some of these results are doubtful; see the notes after them.", "values": {"sites": {"Cs": {"Vzz_1e21_V_per_m2": 5.84, "asymmetry": 0.38, "isotope": "133Cs", "quadrupole_coupling_size_MHz": 0.484, "highest_NQR_line_MHz": 0.102}, "Ag": {"Vzz_1e21_V_per_m2": 3.05, "asymmetry": 0.97}, "Tc": {"Vzz_1e21_V_per_m2": 1.75, "asymmetry": 0.42, "isotope": "99Tc", "quadrupole_coupling_size_MHz": 5.45, "highest_NQR_line_MHz": 0.896}, "Cl1": {"Vzz_1e21_V_per_m2": 14.1, "asymmetry": 0.32, "Vzz_axis": "towards a neighbouring Tc", "isotope": "35Cl", "quadrupole_coupling_size_MHz": 27.8, "highest_NQR_line_MHz": 14.1}, "Cl2": {"Vzz_1e21_V_per_m2": -11.5, "asymmetry": 0.96, "Vzz_axis": "at 90° to its shortest bond (to Tc)", "isotope": "35Cl", "quadrupole_coupling_size_MHz": 22.7, "highest_NQR_line_MHz": 13.0}, "Cl3": {"Vzz_1e21_V_per_m2": 12.2, "asymmetry": 0.91, "Vzz_axis": "towards a neighbouring Tc", "isotope": "35Cl", "quadrupole_coupling_size_MHz": 24.1, "highest_NQR_line_MHz": 13.6}, "Cl4": {"Vzz_1e21_V_per_m2": 14.7, "asymmetry": 0.59, "Vzz_axis": "at 35° to its shortest bond (to Ag)", "isotope": "35Cl", "quadrupole_coupling_size_MHz": 29.1, "highest_NQR_line_MHz": 15.3}}}, "structure": {"cell": {"a": 6.379, "b": 6.649, "c": 7.855, "alpha": 75.88, "beta": 85.89, "gamma": 90.63}, "sites": [["Cs", "1a", 0, 0, 0], ["Ag", "2i", 0.4408, 0.4886, 0.2111], ["Tc", "1g", 0, 0.5, 0.5], ["Cl", "2i", 0.0951, 0.5209, 0.7807], ["Cl", "2i", 0.2728, 0.7451, 0.373], ["Cl", "2i", 0.2344, 0.229, 0.4994], ["Cl", "2i", 0.4931, 0.2106, 0.0596]], "relaxed_in": "r²SCAN+rVV10", "starting_structure": "a calculated one from the Alexandria database"}, "ground_state": {"method": "r²SCAN+rVV10", "program": "dft", "energy_above_hull_meV_per_atom": 53, "magnetic_order": "antiferromagnetic"}, "notes_on_the_results": {"notes": ["By Löwdin's projections, Cl1's p orbital along the axis of Vzz holds 1.64 electrons, and the two across it 1.89 each on average; Cl3's p orbital along the axis of Vzz holds 1.65 electrons, and the two across it 1.87 each on average; Cl4's p orbital along the axis of Vzz holds 1.66 electrons, and the two across it 1.89 each on average. These counts move charge from anions to cations, so they compare only between sites with like neighbours, and to about 0.03 electron. In our tests such counts followed large changes of a gradient, but not always those of about 10%.", "Where the asymmetry is near 1, Vzz's sign and axis say little."]}, "run_times": {"this_property": ["r²SCAN+rVV10 single point with electric field gradients (24 atoms, 150 k-points, spin-polarised): 2.7 min on 16 vCPUs (Intel Xeon).", "r²SCAN+rVV10 single point (24 atoms, 150 k-points, spin-polarised): 4.3 min on 16 vCPUs (Intel Xeon).", "Together these used 1.9 vCPU-hours."]}}